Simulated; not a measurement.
{"step": "Rh(acac)(CO)2* + O* → Rh(CO)2* + CH3C(O)2CHC(CH3)O*", "abbreviations": {"acac": "acetylacetonate, C5H7O2"}, "face": "Rh(100)", "about": "Part of a network of reactions for the thermal atomic layer deposition of Rh on itself. The slab was cut from the crystal at rev-vdW-DF2's lattice (a = 3.811 Å), and is 7.6 Å thick, with its lowest 60% of atoms held. In rev-vdW-DF2 its surface energy is 14% above that of the lowest face that was tried, (111). In rev-vdW-DF2's tests of this slab with Cl, CO and an adatom, a finer k-mesh than the energies' moved an energy of adsorption by up to 0.01 eV (0.6%), a wider cell (where the site was the same) by 0.007 eV (0.4%), and more held layers by 0.02 eV (1.1%), where the percentages are of those energies' mean size.", "method": "Plane-wave PAW DFT in our DFT code. rev-vdW-DF2 made the structures and vibrations, from starts that learned potentials proposed, and r²SCAN+rVV10, optB88-vdW and RPBE are single points on those structures. optB88-vdW is close kin to rev-vdW-DF2, so their agreement shows little, and RPBE has no dispersion, so it binds large fragments too weakly. A star marks what is adsorbed. Each fragment is alone in its cell on a clean face, where a film that grows is crowded and rough. Energies are electronic, with no zero-point energy unless they say so. The slab is Rh125, with its lowest 75 atoms held, in a cell of 1.82 nm² by 25 Å, with a dipole correction. Its k-mesh is 2×2 shifted for structures and 3×3 shifted for energies, which are extrapolated from a Gaussian smearing of 0.2 eV. Each energy had a search for lower electronic states. rev-vdW-DF2's also tested for a magnet, and the other methods have spin only where it found one. Wavenumbers are with the slab held still, so by the reduced mass the stretch of a bond to one of its atoms is too low, by up to about half where that atom is much the lighter. Reactants and products are each at their lowest found, and apart, from runs that aren't among those timed here. For a metal complex that any cycle doses, a whole silane, H2, O2, O3 and N2O, that is only among the forms in which it lands from the gas. Atoms count as bonded within 1.22 times the sum of their covalent radii plus 0.1 Å, and hollows of different stacking aren't told apart.", "search": "The learned potential PET-MAD began 64 scans, and refined the lowest. Another learned potential climbed from 32 copies of the lowest tops. DFT tried 1 of the lowest paths, and a lower one may exist. Moves between sites and conformers are taken to be faster than the step. One calculator jumped between all these structures, which is the likely cause of any warning on its trajectory's energy.", "known_errors": ["Against 15 barriers of small molecules on Ru, Rh, Ir and NiAl, derived from measurements (three are those of functionals that match molecular beams, one of them RPBE), the mean absolute error was 0.41 eV (46% of the mean size) in rev-vdW-DF2, 0.50 (55%) in r²SCAN+rVV10, 0.35 (39%) in optB88-vdW and 0.16 (18%) in RPBE. On average rev-vdW-DF2 put the 7 from the gas 0.56 eV (77%) too low, the 5 splittings on the surface 0.29 eV (31%) too low and the 3 recombinations 0.28 eV (22%) too high. In rev-vdW-DF2, 29 differences between them of over 0.2 eV (0.87 on average) were 58% off, and 86% had the right sign. So rev-vdW-DF2 missed our pass mark (0.2 eV and 25%, with differences under 50% off and 85% right in sign). RPBE met it. Trends between faces are barely tested. No measured case had a halogen, a precursor or a large ligand, or was on Mo or a silicide.", "In all 26 whole reactions that were checked against tabulated enthalpies (of metal halides, carbonyls and RuO₄), all four methods put the way from the gaseous precursor to the film too far uphill, by a mean 1.6 to 1.9 eV a molecule (47% to 57% of the mean size). Their spread doesn't show this error, and how it's shared among the steps is unknown.", "A random 162 steps were searched again on PET-MAD alone, about three times as hard and from another seed. In rev-vdW-DF2 its top was over 0.1 eV lower (about 14% of a typical barrier) in 24, and that much higher in 11. Only 10 of the lower ones were converged saddles that lead to the products, and those were at most 0.5 eV lower.", "As a test of the program alone, VASP made r²SCAN+rVV10 single points on the same structures for 1099 steps of smaller fragments without spin. Its barriers differed from our DFT code's by a mean 0.004 eV (0.6% of their mean size), and by at most 0.03."], "outcome": "On the lowest proposed path DFT couldn't converge this step's saddle, so the barrier is only an estimate, which may be too high or too low. The top is no stationary point: DFT relaxed it with its reacting coordinates held where PET-MAD's path was highest, and with springs on any other bond within the adsorbate that was about to part. Its distances from the slab were held too, as a first relaxation slid away from that point or was otherwise unsound. ", "reaction_energy_eV": {"rev-vdW-DF2": 0.72, "r²SCAN+rVV10": 0.8, "optB88-vdW": 0.7, "RPBE": 0.5, "range": "0.30 eV, 44% of their mean size (0.10 eV without RPBE)", "signs": "agree"}, "in_rev-vdW-DF2": {"apart": {"Rh(acac)(CO)2*": "Rh to 4 Rh; C to 1 Rh (×4); O to 1 Rh (×2); C to 2 Rh", "O*": "O to 4 Rh", "Rh(CO)2*": "Rh to 4 Rh; C to 1 Rh (×2)", "CH3C(O)2CHC(CH3)O*": "C to 1 Rh (×2); O to 2 Rh (×2); O to 1 Rh"}, "at_the_top": {"bonds_to_the_slab_Å": {"Rh1–Rh(s)": [2.6, 2.64], "C6–Rh(s)": [2.12], "O7–Rh(s)": [2.02], "C8–Rh(s)": [2.14, 2.33], "C10–Rh(s)": [2.15], "O15–Rh(s)": [2.03], "C16–Rh(s)": [1.99], "C18–Rh(s)": [1.98], "O20–Rh(s)": [1.88, 1.92]}, "own_bonds_Å": {"C2–C6": 1.52, "C6–O7": 1.32, "C6–C8": 1.49, "C8–C10": 1.56, "C10–C11": 1.52, "C10–O15": 1.3, "Rh1–C16": 1.95, "C16–O17": 1.2, "Rh1–C18": 1.97, "C18–O19": 1.19}, "bader_charge_e": -1.69, "bader_charges_e": {"Rh1": 0.31, "C2": 0.02, "C6": 0.61, "O7": -1.0, "C8": -0.18, "C10": 0.7, "C11": 0.04, "O15": -1.01, "C16": 0.74, "O17": -1.08, "C18": 0.75, "O19": -1.08, "O20": -0.71}, "work_function_eV": {"clean": 5.37, "with_it": 5.07}, "d_band_centre_of_the_bonded_atoms_when_clean_eV": -1.69, "largest_move_of_a_slab_atom_Å": 0.16, "wavenumbers_cm-1": "56i 28 40 70 81 97 119 136 141 164 171 183 187 202 207 243 250 270 299 325 347 355 379 386 405 421 428 451 518 531 556 592 608 711 817 907 925 959 978 990 1056 1113 1177 1263 1321 1336 1343 1407 1414 1415 1422 1697 1719 2917 2931 2983 3004 3019 3028 3069"}}, "notes": ["Whatever has over nine atoms other than H is in a wider cell than the rest. Each energy is taken against its own cell's clean slab."], "run_times": ["a search for a fragment's poses with the learned potential PET-MAD (144 atoms): 5,538 s on 16 vCPUs (Intel Xeon).", "a search for a step's saddles with the learned potential PET-MAD (145 atoms): 6,170 s on 16 vCPUs (AMD EPYC).", "rev-vdW-DF2 search for a saddle and its ends in our DFT code, with the learned potential PET-MAD choosing the steps (145 atoms): 16,812 s on 16 vCPUs (AMD EPYC).", "rev-vdW-DF2 relaxation of a slab in our DFT code (125 atoms): 209 s on 16 vCPUs (Intel Xeon).", "a run of our DFT code that needed more memory, 2 runs (125 to 145 atoms): 327 to 912 s each on 16 vCPUs (AMD EPYC, Intel Xeon).", "rev-vdW-DF2 single point on a slab in our DFT code, with a search for lower electronic states, 2 runs (125 to 145 atoms): 479 to 1,073 s each on 32 vCPUs (AMD EPYC, Intel Xeon).", "r²SCAN+rVV10 single point on a slab in our DFT code, with a search for lower electronic states, 2 runs (125 to 145 atoms): 561 to 755 s each on 16 vCPUs (Intel Xeon).", "optB88-vdW single point on a slab in our DFT code, with a search for lower electronic states, 2 runs (125 to 145 atoms): 151 to 273 s each on 16 vCPUs (AMD EPYC, Intel Xeon).", "RPBE single point on a slab in our DFT code, with a search for lower electronic states, 2 runs (125 to 145 atoms): 285 to 315 s each on 16 vCPUs (Intel Xeon).", "rev-vdW-DF2 single point on a slab in our DFT code, with a search for lower electronic states (125 atoms): 210 s on 16 vCPUs (Intel Xeon).", "searches for saddles and their ends with a learned potential, and not DFT (145 atoms): 30 s on one shared H100.", "rev-vdW-DF2 relaxation of a held top in our DFT code, with the learned potential PET-MAD choosing the steps (145 atoms): 302 s on 16 vCPUs (Intel Xeon).", "rev-vdW-DF2 force constants of an adsorbate by finite differences in our DFT code, 4 runs (145 atoms): 1,259 to 4,407 s each on 16 vCPUs (AMD EPYC, Intel Xeon)."]}